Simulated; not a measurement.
{"formula": "MgPdSn", "space_group": "P-62m", "property": "electric field gradients and quadrupole couplings", "method": {"name": "r²SCAN", "program": "our DFT code", "known_error": "In our tests on 74 crystals, 83 quadrupole couplings of various elements lay typically 10% from the measured ones, and within 25% four times in five, though small ones can be far off."}, "notes": ["The gradients are for atoms at rest. Vzz is the tensor's principal value of largest size. A coupling is the size of eQVzz/h, for the isotope's tabulated quadrupole moment Q (Stone, IAEA, INDC(NDS)-0833, 2021). A site's number counts its element's sites in the structure's order.", "Spin–orbit coupling is left out, which can move the gradients at and beside Sn. In our tests it moved some heavy elements' by next to nothing, and Bi's in Bi₂Se₃ by over half."], "caution": "Some of these results are doubtful; see the notes after them.", "values": {"sites": {"Mg": {"Vzz_1e21_V_per_m2": -0.49, "asymmetry": 0.31, "Vzz_axis": "at right angles to c", "isotope": "25Mg", "quadrupole_coupling_size_MHz": 2.34, "highest_NQR_line_MHz": 0.688}, "Pd1": {"Vzz_1e21_V_per_m2": 4.8, "asymmetry": 0.0, "isotope": "105Pd", "quadrupole_coupling_size_MHz": 76.6, "highest_NQR_line_MHz": 23.0}, "Pd2": {"Vzz_1e21_V_per_m2": 6.46, "asymmetry": 0.0, "isotope": "105Pd", "quadrupole_coupling_size_MHz": 103, "highest_NQR_line_MHz": 30.9}, "Sn": {"Vzz_1e21_V_per_m2": 14.0, "asymmetry": 0.43}}}, "structure": {"cell": {"a": 7.634, "c": 3.367}, "sites": [["Mg", "3f", 0.3814, 0, 0], ["Pd", "1a", 0, 0, 0], ["Pd", "2d", "1/3", "2/3", 0.5], ["Sn", "3g", 0.7137, 0, 0.5]], "relaxed_in": "r²SCAN", "starting_structure": "a calculated one from the Alexandria database"}, "ground_state": {"method": "r²SCAN", "program": "our DFT code", "energy_above_hull_meV_per_atom": 31, "magnetic_order": "none"}, "notes_on_the_results": {"notes": ["The gradient at Pd1 and Pd2 is what is left of large parts that cancel. In our repeats of gradients over 0.3 × 10²¹ V/m² that passed our other checks, our DFT code's and VASP's sizes differed by over a quarter at 3 of 36 sites of Pd and 12 of 55 of Pt.", "At Pd1, Pd2 and Sn, a coarser mesh of k-points may change the gradient by up to a quarter, or by 0.04 × 10²¹ V/m² where it is small.", "The remaining notes are on the crystal's structure and ground state.", "The crystal lies 31 meV per atom above another structure of this formula, one from OQMD in space group F-43m."]}, "run_times": {"this_property": ["Our DFT code, r²SCAN single point with electric field gradients (9 atoms, 2,904 k-points): 33 s on 16 vCPUs (Intel Xeon).", "Our DFT code, r²SCAN single point with electric field gradients (9 atoms, 1,539 k-points): 63 s on 4 vCPUs (Intel Xeon).", "Together these used 13 vCPU-minutes."]}}